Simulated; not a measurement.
{"material": "amorphous Ta₀.₆Al₀.₄O₁.₈N₀.₂ on GaN", "family": "amorphous insulators on GaN and silicon carbide", "design": {"channel": "GaN", "host": "Ta", "guest": "Al", "share": 0.4, "nitrogen": 0.1}, "what": "one periodic stack of amorphous Ta₀.₆Al₀.₄O₁.₈N₀.₂ and GaN(0001), with two interfaces", "formula": "Al15Ga120Ta23H18N128O77", "method": "Quenched from the melt with the learned potential PET-MAD, and partly relaxed in r²SCAN with the channel's inner planes held. The barriers use this stack's line-up, HSE06 edges for the channel, and dielectric-dependent PBE0 edges for the vibrating glass. The channel is two mirrored halves, whose backs are capped with hydrogen and face each other across a gap.", "check_against_measurements": {"summary": "Barriers for holes were compared with 18 photoemission values from three groups, mostly of simple oxides on GaN. A change of insulator within one group's values was 0.63 eV off, against 1.03 eV for predicting no change, but among the metal oxides alone it was hardly better than predicting no change. Barriers for electrons failed the same check (1.6 eV off, no better than no change), and oxynitrides, the interface's own dipole and the other properties are unchecked.", "properties": {"barrier for holes": {"bar": "missed, with an error in a change of 0.63 eV, where 0.5 was allowed and predicting no change gives 1.03", "least_change_taken_as_resolved": "0.65 eV"}}, "failed": {"barrier for electrons": "an error in a change of 1.63 eV, against a bar of 0.50 and 1.60 for predicting no change"}}, "known_limit": "Against 12 measured cases on GaN and SiC, ten of this method's conduction edges were within about 0.8 eV, as often high as low. MgO's was about 3 eV too low, and that of an oxide of Al and Ti 1.5 eV too high. So a change in the barrier for electrons between insulators was no better than predicting none.", "caveats": ["By our own rule, a cell is partly crystallised if its cations' strongest Bragg peak is over half a perfect crystal's. Glassy ones have 0.15 to 0.4 of it, and some lie between.", "The hybrid's gaps of these glasses can miss those of real films by about 2 eV either way. Silica's is 9.9 eV against a measured 8.9 (Afanas'ev and Stesmans, 2000), and MgO's barriers on GaN are 2.3 eV for holes and 0.1 for electrons, against a measured 1.2 and 2.8 (Supardan and colleagues, 2019)."], "against_photoemission": "This very pair wasn't compared. In the check's Ta₂O₅ on GaN, the insulator's conduction edge over the channel's valence edge is 0.78 eV above one group's measured value, and the barrier for holes is 0.44 eV above one group's measured value. Nitrogen moves the valence edge, and this design may miss by another amount.", "quench_ps": 13.8, "partly_crystallised": false, "strongest_bragg_peak_of_the_cations": 0.24, "barriers_ev": {"electrons": 1.389, "holes": 0.913}, "r2scan_gap_at_one_k_point_ev": 2.366, "largest_force_left_ev_angstrom": 0.114, "structure_from_learned_potential": {"lattice_angstrom": [[9.567, 5.524, 0.0], [-9.567, 5.524, 0.0], [0.0, 0.0, 46.424]], "sites_fractional": [["Ga", 0.9908, 0.4957, 0.6059], ["Ga", 0.169, 0.837, 0.604], ["Ga", 0.9957, 0.0005, 0.6031], ["Ga", 0.16, 0.3298, 0.6069], ["Ga", 0.3315, 0.6627, 0.6048], ["Ga", 0.3282, 0.1681, 0.6036], ["Ga", 0.4953, 0.502, 0.6039], ["Ga", 0.6621, 0.8341, 0.6048], ["Ga", 0.4951, 0.9994, 0.6017], ["Ga", 0.6627, 0.3444, 0.602], ["Ga", 0.8325, 0.6691, 0.6007], ["Ga", 0.8227, 0.1683, 0.6067], ["N", 0.162, 0.6637, 0.5926], ["N", 0.3313, 0.0028, 0.5894], ["N", 0.161, 0.1664, 0.5908], ["N", 0.3244, 0.4917, 0.5903], ["N", 0.4955, 0.8326, 0.5897], ["N", 0.4926, 0.3345, 0.5897], ["N", 0.6641, 0.6701, 0.5897], ["N", 0.8296, 0.0043, 0.5919], ["N", 0.6614, 0.172, 0.5906], ["N", 0.8342, 0.5037, 0.5884], ["N", 0.001, 0.8377, 0.5897], ["N", 0.9941, 0.3297, 0.5922], ["Ga", 0.1659, 0.6657, 0.5494], ["Ga", 0.3329, 0.0004, 0.5479], ["Ga", 0.1662, 0.1674, 0.5486], ["Ga", 0.3317, 0.4982, 0.5487], ["Ga", 0.4993, 0.8325, 0.5482], ["Ga", 0.4989, 0.3336, 0.548], ["Ga", 0.6658, 0.6672, 0.5481], ["Ga", 0.8324, 0.0008, 0.549], ["Ga", 0.6667, 0.1676, 0.5484], ["Ga", 0.8344, 0.5004, 0.5474], ["Ga", 0.0008, 0.8344, 0.5479], ["Ga", 0.9996, 0.3326, 0.5495], ["N", 0.0, 0.5, 0.5347], ["N", 0.1667, 0.8333, 0.5347], ["N", 0.0, 0.0, 0.5347], ["N", 0.1667, 0.3333, 0.5347], ["N", 0.3333, 0.6667, 0.5347], ["N", 0.3333, 0.1667, 0.5347], ["N", 0.5, 0.5, 0.5347], ["N", 0.6667, 0.8333, 0.5347], ["N", 0.5, 0.0, 0.5347], ["N", 0.6667, 0.3333, 0.5347], ["N", 0.8333, 0.6667, 0.5347], ["N", 0.8333, 0.1667, 0.5347], ["Ga", 0.0, 0.5, 0.4925], ["Ga", 0.1667, 0.8333, 0.4925], ["Ga", 0.0, 0.0, 0.4925], ["Ga", 0.1667, 0.3333, 0.4925], ["Ga", 0.3333, 0.6667, 0.4925], ["Ga", 0.3333, 0.1667, 0.4925], ["Ga", 0.5, 0.5, 0.4925], ["Ga", 0.6667, 0.8333, 0.4925], ["Ga", 0.5, 0.0, 0.4925], ["Ga", 0.6667, 0.3333, 0.4925], ["Ga", 0.8333, 0.6667, 0.4925], ["Ga", 0.8333, 0.1667, 0.4925], ["N", 0.1667, 0.6667, 0.4787], ["N", 0.3333, 1.0, 0.4787], ["N", 0.1667, 0.1667, 0.4787], ["N", 0.3333, 0.5, 0.4787], ["N", 0.5, 0.8333, 0.4787], ["N", 0.5, 0.3333, 0.4787], ["N", 0.6667, 0.6667, 0.4787], ["N", 0.8333, 1.0, 0.4787], ["N", 0.6667, 0.1667, 0.4787], ["N", 0.8333, 0.5, 0.4787], ["N", 0.0, 0.8333, 0.4787], ["N", 1.0, 0.3333, 0.4787], ["Ga", 0.1667, 0.6667, 0.4365], ["Ga", 0.3333, 1.0, 0.4365], ["Ga", 0.1667, 0.1667, 0.4365], ["Ga", 0.3333, 0.5, 0.4365], ["Ga", 0.5, 0.8333, 0.4365], ["Ga", 0.5, 0.3333, 0.4365], ["Ga", 0.6667, 0.6667, 0.4365], ["Ga", 0.8333, 1.0, 0.4365], ["Ga", 0.6667, 0.1667, 0.4365], ["Ga", 0.8333, 0.5, 0.4365], ["Ga", 0.0, 0.8333, 0.4365], ["Ga", 1.0, 0.3333, 0.4365], ["N", 0.0, 0.5, 0.4228], ["N", 0.1667, 0.8333, 0.4228], ["N", 0.0, 0.0, 0.4228], ["N", 0.1667, 0.3333, 0.4228], ["N", 0.3333, 0.6667, 0.4228], ["N", 0.3333, 0.1667, 0.4228], ["N", 0.5, 0.5, 0.4228], ["N", 0.6667, 0.8333, 0.4228], ["N", 0.5, 0.0, 0.4228], ["N", 0.6667, 0.3333, 0.4228], ["N", 0.8333, 0.6667, 0.4228], ["N", 0.8333, 0.1667, 0.4228], ["Ga", 0.0, 0.5, 0.3806], ["Ga", 0.1667, 0.8333, 0.3806], ["Ga", 0.0, 0.0, 0.3806], ["Ga", 0.1667, 0.3333, 0.3806], ["Ga", 0.3333, 0.6667, 0.3806], ["Ga", 0.3333, 0.1667, 0.3806], ["Ga", 0.5, 0.5, 0.3806], ["Ga", 0.6667, 0.8333, 0.3806], ["Ga", 0.5, 0.0, 0.3806], ["Ga", 0.6667, 0.3333, 0.3806], ["Ga", 0.8333, 0.6667, 0.3806], ["Ga", 0.8333, 0.1667, 0.3806], ["N", 0.1667, 0.6667, 0.3668], ["N", 0.3333, 1.0, 0.3668], ["N", 0.1667, 0.1667, 0.3668], ["N", 0.3333, 0.5, 0.3668], ["N", 0.5, 0.8333, 0.3668], ["N", 0.5, 0.3333, 0.3668], ["N", 0.6667, 0.6667, 0.3668], ["N", 0.8333, 1.0, 0.3668], ["N", 0.6667, 0.1667, 0.3668], ["N", 0.8333, 0.5, 0.3668], ["N", 0.0, 0.8333, 0.3668], ["N", 1.0, 0.3333, 0.3668], ["H", 0.3333, 1.0, 0.3448], ["H", 0.1667, 0.1667, 0.3448], ["H", 0.3333, 0.5, 0.3448], ["H", 0.5, 0.8333, 0.3448], ["H", 0.6667, 0.6667, 0.3448], ["H", 0.6667, 0.1667, 0.3448], ["H", 0.8333, 0.5, 0.3448], ["H", 0.0, 0.8333, 0.3448], ["H", 1.0, 0.3333, 0.3448], ["Ga", 0.009, 0.5052, 0.9993], ["Ga", 0.1685, 0.8368, 0.9998], ["Ga", 0.0035, 0.0061, 0.9995], ["Ga", 0.1759, 0.3368, 1.0], ["Ga", 0.3379, 0.6688, 0.0024], ["Ga", 0.3347, 0.1679, 0.9991], ["Ga", 0.5052, 0.5054, 0.0028], ["Ga", 0.6756, 0.8357, 0.0004], ["Ga", 0.5001, 0.0022, 0.9993], ["Ga", 0.6746, 0.3333, 0.0002], ["Ga", 0.8333, 0.665, 0.0006], ["Ga", 0.8319, 0.1619, 0.9992], ["N", 0.1704, 0.6696, 0.0144], ["N", 0.3353, 0.0025, 0.0139], ["N", 0.1719, 0.1695, 0.0147], ["N", 0.3372, 0.5033, 0.0157], ["N", 0.5062, 0.8375, 0.0127], ["N", 0.5057, 0.3346, 0.0123], ["N", 0.6726, 0.6691, 0.0157], ["N", 0.8377, 0.0032, 0.015], ["N", 0.6681, 0.1655, 0.0141], ["N", 0.8402, 0.5014, 0.0137], ["N", 0.9998, 0.8349, 0.0126], ["N", 0.0026, 0.3336, 0.0113], ["Ga", 0.1667, 0.667, 0.0562], ["Ga", 0.3338, 0.0005, 0.0557], ["Ga", 0.1674, 0.1669, 0.056], ["Ga", 0.3333, 0.5, 0.0569], ["Ga", 0.5015, 0.8347, 0.0556], ["Ga", 0.5004, 0.3326, 0.0555], ["Ga", 0.6679, 0.6675, 0.0568], ["Ga", 0.8343, 0.0007, 0.0562], ["Ga", 0.667, 0.1661, 0.0558], ["Ga", 0.8344, 0.5003, 0.0559], ["Ga", 1.0, 0.834, 0.0554], ["Ga", 0.0002, 0.333, 0.0549], ["N", 0.0, 0.5, 0.0697], ["N", 0.1667, 0.8333, 0.0697], ["N", 0.0, 0.0, 0.0697], ["N", 0.1667, 0.3333, 0.0697], ["N", 0.3333, 0.6667, 0.0697], ["N", 0.3333, 0.1667, 0.0697], ["N", 0.5, 0.5, 0.0697], ["N", 0.6667, 0.8333, 0.0697], ["N", 0.5, 0.0, 0.0697], ["N", 0.6667, 0.3333, 0.0697], ["N", 0.8333, 0.6667, 0.0697], ["N", 0.8333, 0.1667, 0.0697], ["Ga", 0.0, 0.5, 0.1119], ["Ga", 0.1667, 0.8333, 0.1119], ["Ga", 0.0, 0.0, 0.1119], ["Ga", 0.1667, 0.3333, 0.1119], ["Ga", 0.3333, 0.6667, 0.1119], ["Ga", 0.3333, 0.1667, 0.1119], ["Ga", 0.5, 0.5, 0.1119], ["Ga", 0.6667, 0.8333, 0.1119], ["Ga", 0.5, 0.0, 0.1119], ["Ga", 0.6667, 0.3333, 0.1119], ["Ga", 0.8333, 0.6667, 0.1119], ["Ga", 0.8333, 0.1667, 0.1119], ["N", 0.1667, 0.6667, 0.1257], ["N", 0.3333, 1.0, 0.1257], ["N", 0.1667, 0.1667, 0.1257], ["N", 0.3333, 0.5, 0.1257], ["N", 0.5, 0.8333, 0.1257], ["N", 0.5, 0.3333, 0.1257], ["N", 0.6667, 0.6667, 0.1257], ["N", 0.8333, 1.0, 0.1257], ["N", 0.6667, 0.1667, 0.1257], ["N", 0.8333, 0.5, 0.1257], ["N", 0.0, 0.8333, 0.1257], ["N", 1.0, 0.3333, 0.1257], ["Ga", 0.1667, 0.6667, 0.1678], ["Ga", 0.3333, 1.0, 0.1678], ["Ga", 0.1667, 0.1667, 0.1678], ["Ga", 0.3333, 0.5, 0.1678], ["Ga", 0.5, 0.8333, 0.1678], ["Ga", 0.5, 0.3333, 0.1678], ["Ga", 0.6667, 0.6667, 0.1678], ["Ga", 0.8333, 1.0, 0.1678], ["Ga", 0.6667, 0.1667, 0.1678], ["Ga", 0.8333, 0.5, 0.1678], ["Ga", 0.0, 0.8333, 0.1678], ["Ga", 1.0, 0.3333, 0.1678], ["N", 0.0, 0.5, 0.1816], ["N", 0.1667, 0.8333, 0.1816], ["N", 0.0, 0.0, 0.1816], ["N", 0.1667, 0.3333, 0.1816], ["N", 0.3333, 0.6667, 0.1816], ["N", 0.3333, 0.1667, 0.1816], ["N", 0.5, 0.5, 0.1816], ["N", 0.6667, 0.8333, 0.1816], ["N", 0.5, 0.0, 0.1816], ["N", 0.6667, 0.3333, 0.1816], ["N", 0.8333, 0.6667, 0.1816], ["N", 0.8333, 0.1667, 0.1816], ["Ga", 0.0, 0.5, 0.2238], ["Ga", 0.1667, 0.8333, 0.2238], ["Ga", 0.0, 0.0, 0.2238], ["Ga", 0.1667, 0.3333, 0.2238], ["Ga", 0.3333, 0.6667, 0.2238], ["Ga", 0.3333, 0.1667, 0.2238], ["Ga", 0.5, 0.5, 0.2238], ["Ga", 0.6667, 0.8333, 0.2238], ["Ga", 0.5, 0.0, 0.2238], ["Ga", 0.6667, 0.3333, 0.2238], ["Ga", 0.8333, 0.6667, 0.2238], ["Ga", 0.8333, 0.1667, 0.2238], ["N", 0.1667, 0.6667, 0.2376], ["N", 0.3333, 1.0, 0.2376], ["N", 0.1667, 0.1667, 0.2376], ["N", 0.3333, 0.5, 0.2376], ["N", 0.5, 0.8333, 0.2376], ["N", 0.5, 0.3333, 0.2376], ["N", 0.6667, 0.6667, 0.2376], ["N", 0.8333, 1.0, 0.2376], ["N", 0.6667, 0.1667, 0.2376], ["N", 0.8333, 0.5, 0.2376], ["N", 0.0, 0.8333, 0.2376], ["N", 1.0, 0.3333, 0.2376], ["H", 0.3333, 1.0, 0.2595], ["H", 0.1667, 0.1667, 0.2595], ["H", 0.3333, 0.5, 0.2595], ["H", 0.5, 0.8333, 0.2595], ["H", 0.6667, 0.6667, 0.2595], ["H", 0.6667, 0.1667, 0.2595], ["H", 0.8333, 0.5, 0.2595], ["H", 0.0, 0.8333, 0.2595], ["H", 1.0, 0.3333, 0.2595], ["O", 0.0957, 0.6867, 0.7848], ["N", 0.7251, 0.8388, 0.9615], ["O", 0.2688, 0.0926, 0.7528], ["O", 0.6504, 0.8529, 0.6438], ["Ta", 0.5683, 0.5505, 0.8542], ["O", 0.0671, 0.6694, 0.9056], ["Ta", 0.4945, 0.6604, 0.6698], ["Al", 0.6203, 0.9767, 0.6621], ["O", 0.4364, 0.8341, 0.7429], ["O", 0.986, 0.1569, 0.9139], ["O", 0.8158, 0.4601, 0.9078], ["O", 0.1708, 0.8681, 0.643], ["O", 0.5326, 0.1868, 0.9181], ["O", 0.8303, 0.331, 0.864], ["Ta", 0.6918, 0.8551, 0.8684], ["O", 0.5119, 0.6825, 0.8695], ["Ta", 0.7968, 0.1478, 0.7263], ["Ta", 0.3361, 0.2731, 0.766], ["O", 0.5622, 0.2095, 0.6745], ["O", 0.1129, 0.4815, 0.8012], ["O", 0.0205, 0.5402, 0.9576], ["O", 0.8439, 0.31, 0.7005], ["O", 0.9671, 0.6155, 0.8473], ["Al", 0.9523, 0.5201, 0.8793], ["Ta", 0.3724, 0.5211, 0.9383], ["O", 0.2527, 0.1323, 0.8445], ["O", 0.7554, 0.1779, 0.9079], ["Ta", 0.2002, 0.7038, 0.9377], ["Al", 0.6935, 0.5598, 0.6593], ["O", 0.5936, 0.9932, 0.7959], ["O", 0.9486, 0.5597, 0.7365], ["O", 0.9228, 0.1185, 0.698], ["O", 0.3777, 0.5556, 0.6991], ["Ta", 0.0216, 0.4748, 0.7645], ["O", 0.1253, 0.2787, 0.6466], ["O", 0.7986, 0.6099, 0.96], ["Ta", 0.8768, 0.6538, 0.7165], ["O", 0.3242, 0.6545, 0.9616], ["O", 0.996, 0.8047, 0.692], ["Al", 0.4564, 0.9161, 0.7104], ["Ta", 0.0943, 0.8654, 0.9058], ["O", 0.5244, 0.5555, 0.9646], ["N", 0.6011, 0.4171, 0.8722], ["O", 0.1697, 0.0957, 0.6973], ["O", 0.2073, 0.0627, 0.9129], ["O", 0.6394, 0.0452, 0.6989], ["O", 0.2816, 0.3567, 0.7396], ["O", 0.3169, 0.1558, 0.9588], ["Al", 0.9006, 0.72, 0.8335], ["O", 0.0357, 0.8378, 0.744], ["O", 0.8373, 0.0551, 0.8605], ["N", 0.5441, 0.3863, 0.7654], ["O", 0.3142, 0.1592, 0.6434], ["Ta", 0.6449, 0.6091, 0.778], ["O", 0.5712, 0.9157, 0.8495], ["Al", 0.3683, 0.0487, 0.9365], ["O", 0.1022, 0.2915, 0.8583], ["Ta", 0.1619, 0.1858, 0.9377], ["Ta", 0.6501, 0.2873, 0.8852], ["N", 0.2304, 0.3594, 0.9606], ["O", 0.6813, 0.4071, 0.6396], ["O", 0.2834, 0.3749, 0.9079], ["Ta", 0.6405, 0.2858, 0.7758], ["O", 0.0513, 0.432, 0.891], ["O", 0.2942, 0.8891, 0.9125], ["O", 0.8516, 0.6887, 0.6403], ["Ta", 0.2092, 0.6671, 0.8147], ["O", 0.489, 0.6278, 0.7585], ["O", 0.1875, 0.5423, 0.7448], ["O", 0.6544, 0.1848, 0.7455], ["O", 0.0682, 0.8724, 0.8673], ["N", 0.3243, 0.9666, 0.7017], ["N", 0.188, 0.8368, 0.9598], ["O", 0.3019, 0.6148, 0.9108], ["O", 0.6652, 0.6672, 0.684], ["O", 0.741, 0.8866, 0.9083], ["O", 0.2935, 0.8928, 0.8293], ["O", 0.5527, 0.5938, 0.9151], ["Ta", 0.3847, 0.0643, 0.6654], ["O", 0.722, 0.9756, 0.7481], ["Al", 0.0052, 0.8262, 0.6552], ["O", 0.991, 0.9813, 0.6458], ["O", 0.4843, 0.8217, 0.6831], ["Al", 0.2297, 0.2689, 0.837], ["Al", 0.006, 0.7798, 0.7798], ["O", 0.7272, 0.3295, 0.9612], ["Ta", 0.7735, 0.3293, 0.6659], ["N", 0.7583, 0.7359, 0.8526], ["Al", 0.1775, 0.9616, 0.8375], ["Ta", 0.563, 0.8454, 0.7714], ["Ta", 0.0605, 0.1331, 0.6731], ["Al", 0.338, 0.5363, 0.7353], ["O", 0.5326, 0.5326, 0.6424], ["O", 0.9399, 0.2856, 0.7516], ["O", 0.5468, 0.1366, 0.8592], ["Ta", 0.719, 0.7071, 0.9365], ["O", 0.8339, 0.664, 0.7949], ["O", 0.3544, 0.4381, 0.851], ["O", 0.0408, 0.8712, 0.8129], ["O", 0.7472, 0.6546, 0.7417], ["O", 0.3572, 0.6312, 0.6415], ["O", 0.7583, 0.1525, 0.6462], ["O", 0.7853, 0.1168, 0.9599], ["Al", 0.8467, 0.0152, 0.9405], ["Ta", 0.9136, 0.2215, 0.8815], ["O", 0.2496, 0.2832, 0.7992], ["O", 0.4753, 0.9848, 0.6423], ["Ta", 0.4966, 0.0078, 0.8291], ["O", 0.7843, 0.511, 0.6874], ["N", 0.0146, 0.0553, 0.9604], ["Ta", 0.2407, 0.4849, 0.8774], ["O", 0.9124, 0.7985, 0.9194], ["O", 0.9345, 0.436, 0.6435], ["O", 0.5701, 0.5197, 0.8146], ["O", 0.6769, 0.7845, 0.7916], ["O", 0.825, 0.4025, 0.785], ["Al", 0.665, 0.1628, 0.9424], ["O", 0.3815, 0.737, 0.7991], ["Al", 0.1823, 0.9735, 0.7231], ["O", 0.522, 0.1694, 0.8047], ["O", 0.233, 0.6182, 0.853], ["O", 0.5007, 0.0361, 0.9596], ["Al", 0.8479, 0.4904, 0.9448]]}, "structure_after_r2scan": {"lattice_angstrom": [[9.567, 5.524, 0.0], [-9.567, 5.524, 0.0], [0.0, 0.0, 46.424]], "sites_fractional": [["Ga", 0.9909, 0.4942, 0.606], ["Ga", 0.1698, 0.8365, 0.6043], ["Ga", 0.9965, 0.0, 0.6033], ["Ga", 0.1617, 0.3298, 0.6066], ["Ga", 0.3323, 0.6619, 0.605], ["Ga", 0.3289, 0.1677, 0.6042], ["Ga", 0.4961, 0.5014, 0.604], ["Ga", 0.6626, 0.8334, 0.6047], ["Ga", 0.4955, 0.9986, 0.6021], ["Ga", 0.6632, 0.3432, 0.6023], ["Ga", 0.833, 0.6683, 0.6011], ["Ga", 0.8236, 0.1674, 0.6066], ["N", 0.1625, 0.6631, 0.5928], ["N", 0.3319, 0.0026, 0.5897], ["N", 0.162, 0.1655, 0.5908], ["N", 0.3259, 0.4919, 0.5903], ["N", 0.496, 0.8323, 0.5898], ["N", 0.4932, 0.3337, 0.5899], ["N", 0.6651, 0.6696, 0.5898], ["N", 0.8306, 0.0036, 0.5919], ["N", 0.6619, 0.1712, 0.5907], ["N", 0.8343, 0.503, 0.5887], ["N", 0.0017, 0.8372, 0.5899], ["N", 0.9951, 0.3292, 0.5921], ["Ga", 0.1659, 0.6656, 0.5496], ["Ga", 0.3331, 0.0006, 0.5481], ["Ga", 0.1664, 0.1674, 0.5487], ["Ga", 0.332, 0.4982, 0.5487], ["Ga", 0.4993, 0.8326, 0.5483], ["Ga", 0.4988, 0.3334, 0.5482], ["Ga", 0.666, 0.6672, 0.5482], ["Ga", 0.8327, 0.0008, 0.549], ["Ga", 0.6666, 0.1675, 0.5485], ["Ga", 0.8343, 0.5004, 0.5476], ["Ga", 0.0008, 0.8343, 0.5481], ["Ga", 0.9997, 0.3326, 0.5495], ["N", 0.0, 0.5, 0.5347], ["N", 0.1667, 0.8333, 0.5347], ["N", 0.0, 0.0, 0.5347], ["N", 0.1667, 0.3333, 0.5347], ["N", 0.3333, 0.6667, 0.5347], ["N", 0.3333, 0.1667, 0.5347], ["N", 0.5, 0.5, 0.5347], ["N", 0.6667, 0.8333, 0.5347], ["N", 0.5, 0.0, 0.5347], ["N", 0.6667, 0.3333, 0.5347], ["N", 0.8333, 0.6667, 0.5347], ["N", 0.8333, 0.1667, 0.5347], ["Ga", 0.0, 0.5, 0.4925], ["Ga", 0.1667, 0.8333, 0.4925], ["Ga", 0.0, 0.0, 0.4925], ["Ga", 0.1667, 0.3333, 0.4925], ["Ga", 0.3333, 0.6667, 0.4925], ["Ga", 0.3333, 0.1667, 0.4925], ["Ga", 0.5, 0.5, 0.4925], ["Ga", 0.6667, 0.8333, 0.4925], ["Ga", 0.5, 0.0, 0.4925], ["Ga", 0.6667, 0.3333, 0.4925], ["Ga", 0.8333, 0.6667, 0.4925], ["Ga", 0.8333, 0.1667, 0.4925], ["N", 0.1667, 0.6667, 0.4787], ["N", 0.3333, 1.0, 0.4787], ["N", 0.1667, 0.1667, 0.4787], ["N", 0.3333, 0.5, 0.4787], ["N", 0.5, 0.8333, 0.4787], ["N", 0.5, 0.3333, 0.4787], ["N", 0.6667, 0.6667, 0.4787], ["N", 0.8333, 1.0, 0.4787], ["N", 0.6667, 0.1667, 0.4787], ["N", 0.8333, 0.5, 0.4787], ["N", 0.0, 0.8333, 0.4787], ["N", 1.0, 0.3333, 0.4787], ["Ga", 0.1667, 0.6667, 0.4365], ["Ga", 0.3333, 1.0, 0.4365], ["Ga", 0.1667, 0.1667, 0.4365], ["Ga", 0.3333, 0.5, 0.4365], ["Ga", 0.5, 0.8333, 0.4365], ["Ga", 0.5, 0.3333, 0.4365], ["Ga", 0.6667, 0.6667, 0.4365], ["Ga", 0.8333, 1.0, 0.4365], ["Ga", 0.6667, 0.1667, 0.4365], ["Ga", 0.8333, 0.5, 0.4365], ["Ga", 0.0, 0.8333, 0.4365], ["Ga", 1.0, 0.3333, 0.4365], ["N", 0.0, 0.5, 0.4228], ["N", 0.1667, 0.8333, 0.4228], ["N", 0.0, 0.0, 0.4228], ["N", 0.1667, 0.3333, 0.4228], ["N", 0.3333, 0.6667, 0.4228], ["N", 0.3333, 0.1667, 0.4228], ["N", 0.5, 0.5, 0.4228], ["N", 0.6667, 0.8333, 0.4228], ["N", 0.5, 0.0, 0.4228], ["N", 0.6667, 0.3333, 0.4228], ["N", 0.8333, 0.6667, 0.4228], ["N", 0.8333, 0.1667, 0.4228], ["Ga", 0.0, 0.5, 0.3806], ["Ga", 0.1667, 0.8333, 0.3806], ["Ga", 0.0, 0.0, 0.3806], ["Ga", 0.1667, 0.3333, 0.3806], ["Ga", 0.3333, 0.6667, 0.3806], ["Ga", 0.3333, 0.1667, 0.3806], ["Ga", 0.5, 0.5, 0.3806], ["Ga", 0.6667, 0.8333, 0.3806], ["Ga", 0.5, 0.0, 0.3806], ["Ga", 0.6667, 0.3333, 0.3806], ["Ga", 0.8333, 0.6667, 0.3806], ["Ga", 0.8333, 0.1667, 0.3806], ["N", 0.1667, 0.6667, 0.3668], ["N", 0.3333, 1.0, 0.3668], ["N", 0.1667, 0.1667, 0.3668], ["N", 0.3333, 0.5, 0.3668], ["N", 0.5, 0.8333, 0.3668], ["N", 0.5, 0.3333, 0.3668], ["N", 0.6667, 0.6667, 0.3668], ["N", 0.8333, 1.0, 0.3668], ["N", 0.6667, 0.1667, 0.3668], ["N", 0.8333, 0.5, 0.3668], ["N", 0.0, 0.8333, 0.3668], ["N", 1.0, 0.3333, 0.3668], ["H", 0.3333, 1.0, 0.3448], ["H", 0.1667, 0.1667, 0.3448], ["H", 0.3333, 0.5, 0.3448], ["H", 0.5, 0.8333, 0.3448], ["H", 0.6667, 0.6667, 0.3448], ["H", 0.6667, 0.1667, 0.3448], ["H", 0.8333, 0.5, 0.3448], ["H", 0.0, 0.8333, 0.3448], ["H", 1.0, 0.3333, 0.3448], ["Ga", 0.007, 0.5031, 0.9995], ["Ga", 0.1693, 0.8349, 0.9992], ["Ga", 0.0026, 0.004, 0.9997], ["Ga", 0.1756, 0.3342, 0.0], ["Ga", 0.3367, 0.6658, 0.0023], ["Ga", 0.3337, 0.1656, 0.9992], ["Ga", 0.5046, 0.5042, 0.0029], ["Ga", 0.6746, 0.8333, 0.0002], ["Ga", 0.4992, 0.9997, 0.9995], ["Ga", 0.6728, 0.3302, 0.0001], ["Ga", 0.8317, 0.6618, 0.0004], ["Ga", 0.8304, 0.1594, 0.999], ["N", 0.1697, 0.6675, 0.0142], ["N", 0.3347, 0.0006, 0.0141], ["N", 0.1713, 0.1674, 0.0148], ["N", 0.3364, 0.5012, 0.0158], ["N", 0.5049, 0.8347, 0.0127], ["N", 0.5049, 0.3332, 0.0123], ["N", 0.6727, 0.6675, 0.0157], ["N", 0.8368, 0.0012, 0.015], ["N", 0.6674, 0.1634, 0.0142], ["N", 0.8385, 0.4987, 0.0137], ["N", 0.9997, 0.8321, 0.0121], ["N", 0.002, 0.3317, 0.0111], ["Ga", 0.1666, 0.6669, 0.056], ["Ga", 0.3335, 0.0003, 0.0557], ["Ga", 0.1673, 0.1666, 0.056], ["Ga", 0.3331, 0.4998, 0.0569], ["Ga", 0.5014, 0.8343, 0.0555], ["Ga", 0.5003, 0.3324, 0.0554], ["Ga", 0.668, 0.6675, 0.0568], ["Ga", 0.8341, 0.0005, 0.0561], ["Ga", 0.6668, 0.1659, 0.0558], ["Ga", 0.8341, 0.5, 0.0559], ["Ga", 0.9999, 0.8336, 0.0551], ["Ga", 0.0, 0.3327, 0.0548], ["N", 0.0, 0.5, 0.0697], ["N", 0.1667, 0.8333, 0.0697], ["N", 0.0, 0.0, 0.0697], ["N", 0.1667, 0.3333, 0.0697], ["N", 0.3333, 0.6667, 0.0697], ["N", 0.3333, 0.1667, 0.0697], ["N", 0.5, 0.5, 0.0697], ["N", 0.6667, 0.8333, 0.0697], ["N", 0.5, 0.0, 0.0697], ["N", 0.6667, 0.3333, 0.0697], ["N", 0.8333, 0.6667, 0.0697], ["N", 0.8333, 0.1667, 0.0697], ["Ga", 0.0, 0.5, 0.1119], ["Ga", 0.1667, 0.8333, 0.1119], ["Ga", 0.0, 0.0, 0.1119], ["Ga", 0.1667, 0.3333, 0.1119], ["Ga", 0.3333, 0.6667, 0.1119], ["Ga", 0.3333, 0.1667, 0.1119], ["Ga", 0.5, 0.5, 0.1119], ["Ga", 0.6667, 0.8333, 0.1119], ["Ga", 0.5, 0.0, 0.1119], ["Ga", 0.6667, 0.3333, 0.1119], ["Ga", 0.8333, 0.6667, 0.1119], ["Ga", 0.8333, 0.1667, 0.1119], ["N", 0.1667, 0.6667, 0.1257], ["N", 0.3333, 1.0, 0.1257], ["N", 0.1667, 0.1667, 0.1257], ["N", 0.3333, 0.5, 0.1257], ["N", 0.5, 0.8333, 0.1257], ["N", 0.5, 0.3333, 0.1257], ["N", 0.6667, 0.6667, 0.1257], ["N", 0.8333, 1.0, 0.1257], ["N", 0.6667, 0.1667, 0.1257], ["N", 0.8333, 0.5, 0.1257], ["N", 0.0, 0.8333, 0.1257], ["N", 1.0, 0.3333, 0.1257], ["Ga", 0.1667, 0.6667, 0.1678], ["Ga", 0.3333, 1.0, 0.1678], ["Ga", 0.1667, 0.1667, 0.1678], ["Ga", 0.3333, 0.5, 0.1678], ["Ga", 0.5, 0.8333, 0.1678], ["Ga", 0.5, 0.3333, 0.1678], ["Ga", 0.6667, 0.6667, 0.1678], ["Ga", 0.8333, 1.0, 0.1678], ["Ga", 0.6667, 0.1667, 0.1678], ["Ga", 0.8333, 0.5, 0.1678], ["Ga", 0.0, 0.8333, 0.1678], ["Ga", 1.0, 0.3333, 0.1678], ["N", 0.0, 0.5, 0.1816], ["N", 0.1667, 0.8333, 0.1816], ["N", 0.0, 0.0, 0.1816], ["N", 0.1667, 0.3333, 0.1816], ["N", 0.3333, 0.6667, 0.1816], ["N", 0.3333, 0.1667, 0.1816], ["N", 0.5, 0.5, 0.1816], ["N", 0.6667, 0.8333, 0.1816], ["N", 0.5, 0.0, 0.1816], ["N", 0.6667, 0.3333, 0.1816], ["N", 0.8333, 0.6667, 0.1816], ["N", 0.8333, 0.1667, 0.1816], ["Ga", 0.0, 0.5, 0.2238], ["Ga", 0.1667, 0.8333, 0.2238], ["Ga", 0.0, 0.0, 0.2238], ["Ga", 0.1667, 0.3333, 0.2238], ["Ga", 0.3333, 0.6667, 0.2238], ["Ga", 0.3333, 0.1667, 0.2238], ["Ga", 0.5, 0.5, 0.2238], ["Ga", 0.6667, 0.8333, 0.2238], ["Ga", 0.5, 0.0, 0.2238], ["Ga", 0.6667, 0.3333, 0.2238], ["Ga", 0.8333, 0.6667, 0.2238], ["Ga", 0.8333, 0.1667, 0.2238], ["N", 0.1667, 0.6667, 0.2376], ["N", 0.3333, 1.0, 0.2376], ["N", 0.1667, 0.1667, 0.2376], ["N", 0.3333, 0.5, 0.2376], ["N", 0.5, 0.8333, 0.2376], ["N", 0.5, 0.3333, 0.2376], ["N", 0.6667, 0.6667, 0.2376], ["N", 0.8333, 1.0, 0.2376], ["N", 0.6667, 0.1667, 0.2376], ["N", 0.8333, 0.5, 0.2376], ["N", 0.0, 0.8333, 0.2376], ["N", 1.0, 0.3333, 0.2376], ["H", 0.3333, 1.0, 0.2595], ["H", 0.1667, 0.1667, 0.2595], ["H", 0.3333, 0.5, 0.2595], ["H", 0.5, 0.8333, 0.2595], ["H", 0.6667, 0.6667, 0.2595], ["H", 0.6667, 0.1667, 0.2595], ["H", 0.8333, 0.5, 0.2595], ["H", 0.0, 0.8333, 0.2595], ["H", 1.0, 0.3333, 0.2595], ["O", 0.0971, 0.6754, 0.7857], ["N", 0.7252, 0.8354, 0.9616], ["O", 0.27, 0.0826, 0.7525], ["O", 0.652, 0.8505, 0.6436], ["Ta", 0.5614, 0.5364, 0.854], ["O", 0.0569, 0.6552, 0.9062], ["Ta", 0.4957, 0.6564, 0.6698], ["Al", 0.621, 0.9728, 0.6619], ["O", 0.4485, 0.8346, 0.7435], ["O", 0.9822, 0.1475, 0.9139], ["O", 0.8049, 0.4435, 0.9078], ["O", 0.173, 0.8677, 0.6435], ["O", 0.5234, 0.1699, 0.9177], ["O", 0.821, 0.3145, 0.8639], ["Ta", 0.6854, 0.8414, 0.8683], ["O", 0.5063, 0.6692, 0.8698], ["Ta", 0.8066, 0.1463, 0.7252], ["Ta", 0.3407, 0.2622, 0.7663], ["O", 0.561, 0.2017, 0.6746], ["O", 0.1269, 0.4766, 0.8009], ["O", 0.0151, 0.5379, 0.958], ["O", 0.8471, 0.3076, 0.7003], ["O", 0.95, 0.5978, 0.8489], ["Al", 0.9401, 0.5031, 0.8798], ["Ta", 0.3678, 0.5133, 0.9382], ["O", 0.2454, 0.12, 0.845], ["O", 0.7482, 0.1625, 0.9079], ["Ta", 0.196, 0.6947, 0.9374], ["Al", 0.696, 0.5572, 0.6598], ["O", 0.6113, 0.9931, 0.796], ["O", 0.9525, 0.5498, 0.7371], ["O", 0.9354, 0.1192, 0.6973], ["O", 0.3797, 0.5486, 0.699], ["Ta", 0.0288, 0.4665, 0.7649], ["O", 0.1309, 0.2798, 0.6461], ["O", 0.7929, 0.603, 0.9601], ["Ta", 0.8843, 0.647, 0.717], ["O", 0.3181, 0.6451, 0.9617], ["O", 0.0027, 0.8004, 0.6926], ["Al", 0.4641, 0.9132, 0.711], ["Ta", 0.088, 0.851, 0.905], ["O", 0.5202, 0.5575, 0.9651], ["N", 0.5903, 0.3977, 0.8709], ["O", 0.1775, 0.086, 0.6963], ["O", 0.2021, 0.0461, 0.9141], ["O", 0.646, 0.0409, 0.6987], ["O", 0.2926, 0.3507, 0.7399], ["O", 0.3141, 0.1494, 0.9592], ["Al", 0.8963, 0.7088, 0.8342], ["O", 0.0392, 0.8268, 0.7446], ["O", 0.8326, 0.0411, 0.8606], ["N", 0.5508, 0.377, 0.766], ["O", 0.3124, 0.1573, 0.644], ["Ta", 0.6463, 0.5976, 0.7778], ["O", 0.5664, 0.9007, 0.8489], ["Al", 0.3559, 0.0297, 0.9372], ["O", 0.0956, 0.28, 0.8579], ["Ta", 0.1606, 0.1772, 0.9377], ["Ta", 0.6382, 0.2684, 0.8843], ["N", 0.2305, 0.3512, 0.9608], ["O", 0.68, 0.4028, 0.6402], ["O", 0.2778, 0.3665, 0.9077], ["Ta", 0.648, 0.276, 0.7762], ["O", 0.0431, 0.4185, 0.8907], ["O", 0.2867, 0.8717, 0.9114], ["O", 0.8544, 0.6863, 0.6407], ["Ta", 0.2195, 0.6633, 0.8144], ["O", 0.4959, 0.6235, 0.7583], ["O", 0.1941, 0.5349, 0.7449], ["O", 0.6645, 0.1789, 0.7454], ["O", 0.0618, 0.8589, 0.8665], ["N", 0.3287, 0.9595, 0.7021], ["N", 0.1962, 0.8387, 0.9591], ["O", 0.2925, 0.6022, 0.9108], ["O", 0.6666, 0.6652, 0.6841], ["O", 0.7348, 0.8734, 0.9085], ["O", 0.2886, 0.8808, 0.8288], ["O", 0.5481, 0.5797, 0.9152], ["Ta", 0.3808, 0.0572, 0.6659], ["O", 0.737, 0.9731, 0.7471], ["Al", 0.0067, 0.8247, 0.6559], ["O", 0.9932, 0.9796, 0.6461], ["O", 0.4869, 0.8174, 0.6834], ["Al", 0.2236, 0.2567, 0.8365], ["Al", 0.004, 0.7656, 0.7803], ["O", 0.7211, 0.3221, 0.9612], ["Ta", 0.7724, 0.3233, 0.6658], ["N", 0.7513, 0.721, 0.8531], ["Al", 0.1742, 0.9504, 0.8371], ["Ta", 0.5817, 0.848, 0.7707], ["Ta", 0.0737, 0.1348, 0.6725], ["Al", 0.345, 0.5292, 0.7354], ["O", 0.5348, 0.5299, 0.6424], ["O", 0.9491, 0.279, 0.7512], ["O", 0.5382, 0.1177, 0.8581], ["Ta", 0.7139, 0.7015, 0.9363], ["O", 0.8317, 0.6484, 0.7953], ["O", 0.3469, 0.4248, 0.851], ["O", 0.0364, 0.8589, 0.8129], ["O", 0.7519, 0.6443, 0.7416], ["O", 0.3576, 0.6291, 0.6415], ["O", 0.7572, 0.1489, 0.6459], ["O", 0.7822, 0.112, 0.96], ["Al", 0.8445, 0.0107, 0.9405], ["Ta", 0.9054, 0.2071, 0.8814], ["O", 0.2507, 0.2714, 0.7991], ["O", 0.4743, 0.9802, 0.6427], ["Ta", 0.4942, 0.9924, 0.8275], ["O", 0.786, 0.5064, 0.6878], ["N", 0.0121, 0.0514, 0.9606], ["Ta", 0.2327, 0.4716, 0.8769], ["O", 0.9085, 0.789, 0.9195], ["O", 0.9329, 0.4332, 0.6434], ["O", 0.5631, 0.5115, 0.8143], ["O", 0.6865, 0.7781, 0.7911], ["O", 0.8323, 0.3889, 0.7859], ["Al", 0.6585, 0.1542, 0.942], ["O", 0.3957, 0.744, 0.8001], ["Al", 0.1837, 0.9632, 0.7229], ["O", 0.5196, 0.1549, 0.8036], ["O", 0.2295, 0.6093, 0.8529], ["O", 0.497, 0.0276, 0.9599], ["Al", 0.8406, 0.4827, 0.9444]]}, "definitions": "The barrier for holes is the channel's valence edge less the insulator's, and that for electrons is the insulator's conduction edge less the channel's. By our own rule, the glass's valence edge passes over one filled level for every 20 anions, which in oxides usually puts it 0.2 to 0.7 eV under the highest, and with nitrogen can put it further. Its conduction edge passes over up to as many empty levels that are spread over fewer than ten atoms.", "run_times": ["r²SCAN and HSE06 on the channel's crystal (4 atoms): 11 s on 16 vCPUs (Intel Xeon).", "melt, quench and vibrations of the glass with PET-MAD, 6 runs (105 atoms): 2,579 to 3,092 s each on 4 vCPUs (AMD EPYC).", "r²SCAN relaxation of the glass in the DFT code, 6 runs (105 atoms): 155 to 717 s each on 16 vCPUs (AMD EPYC, Intel Xeon).", "levels of the glass in the DFT code, once with HSE06 and twice with dielectric-dependent PBE0, 6 runs (105 atoms): 257 to 639 s each on 16 vCPUs (AMD EPYC, Intel Xeon).", "melt and quench of the insulator on the channel with PET-MAD, 10 runs (291 atoms): 627 to 2,263 s each on 16 vCPUs (AMD EPYC, Intel Xeon).", "r²SCAN relaxation of the stack in the DFT code, 10 runs (381 atoms): 380 to 1,365 s each on 16 vCPUs (AMD EPYC, Intel Xeon)."]}